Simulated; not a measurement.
{"property": "capture of carriers at a defect's level", "host": "polar orthorhombic HfO₂", "formula": "HfO2", "space_group": "Pca2_1", "defect": "an interstitial O", "symbol": "O_i", "level": "(+1/0)", "series": ["Capture at the levels of O_i in polar orthorhombic HfO₂", "Capture at the (+1/0) level of O_i in polar orthorhombic HfO₂, alone and with a neighbouring defect", "Capture at the (+1/0) level of interstitials in polar orthorhombic HfO₂", "Capture at the (+1/0) level of interstitial O, in several hosts"], "method": "Every value is calculated by DFT, and not measured, in our plane-wave PAW DFT code. Each is under its method's name: the screened hybrid HSE06; DD-r²SCAN, which is r²SCAN with a share of 1/ε∞ = 0.212 of unscreened exact exchange; the middle-range hybrid HISS; or plain r²SCAN, whose gap is too narrow. The cell has 144 sites, on r²SCAN's lattice, with one mean-value k-point and smooth cutoffs centred on 510 eV (HSE06 and HISS) and 540 eV (DD-r²SCAN and r²SCAN). Each charge's start came from a search of many sites, shapes and spins in r²SCAN and HSE06, on an earlier build. HSE06 relaxed those starts. To find two states that a downhill path joins, one charge's structure is then given the other charge and relaxed. Each method relaxed both states at those spins, and followed each along the line through the minima, with closed shells kept unpolarised. Lower electronic states were searched for at both minima's structures, and not at the other points. The points take a looser SCF tolerance than the default, which moved a test's energy by under 0.2 meV. Where the carrier leaves its orbital on the defect, the difference of the two curves is extended as a straight line. Levels have Kumagai and Oba's correction (Phys. Rev. B 89, 195205), and count from that method's own band edges. The ions beyond the cell are added, as a second vibration that a point charge displaces, to the relaxation energies, Huang–Rhys factors, light, barriers and cross-sections. Cross-sections follow Alkauskas, Yan and Van de Walle (Phys. Rev. B 90, 075202), on each method's anharmonic curves. All take HSE06's electron–phonon coupling with the bands within 26 meV of the edge, uncorrected for the cell's charge, and a point charge's Sommerfeld factor at HSE06's harmonic mean mass. That analysis is by our own code. There is no spin–orbit coupling, dispersion term, vibrational entropy or narrowing of the gap by vibrations.", "lab_check": {"result": "This kind missed most of the marks that were set before it was compared with measurements. Only its levels passed. The figures are HSE06's, mostly for Si, Ge and GaN, and no gate oxide or silicon nitride was checked.", "levels": "Passed in HSE06 and DD-r²SCAN, and missed in the other two. 55 of 57 were found, and missed by 0.13 eV on average (10% of the gap), and by up to 0.67. DD-r²SCAN's missed by 0.13, HISS's by 0.18 and r²SCAN's by 0.28. Differences within a host missed by 0.14 eV, which is 90% of their mean size, though those over 0.2 eV had the right sign in 93% of pairs. The only three in oxides (Ga₂O₃ and ZnO) were all about 0.4 eV too shallow (34 to 71% of their depth). HSE06's gaps of GaN and AlN are 8% too narrow, and the other hybrids' 5 to 16% too wide. Oxides' gaps may be further off.", "relaxation_energies": "Missed. 20 were too large by 0.17 eV on average (53% of the measured mean), as an offset and not a factor, and the other hybrids' were larger still. In GaN about 0.07 eV of that comes from how the measured ones are defined. Changes within a host were good to 28%, and those over 0.1 eV had the right sign in 96% of pairs. Ten phonon energies were 37% too low, largely as they leave out the ions beyond the cell.", "light": "Missed. All 16 energies were too low, by 0.45 eV on average (17%; DD-r²SCAN's missed by 12% and HISS's by 11%) and by up to 1.3 in ZnO, though changes over 0.2 eV within a host all had the right sign. Ten widths in GaN were within 11% on average, but their order was unreliable.", "cross_sections": "Missed badly. 30 of 44 got a value. The 16 that release under three times their relaxation energy were off by a median factor of 10, and by up to 10⁵. The other 14 were off by a median factor of about 6,000, and by up to 10¹⁰ or more, nearly all too low, as were all 7 at attractive centres.", "barriers": "Missed. The cross-sections' own had a value for only 11, which missed by 0.02 eV on average, or as much as their size. Of the 16 classical barriers on the curves, 8 were under 0.1 eV, and the rest were 0.12 to 2.3 eV. So a high barrier or a small cross-section here doesn't show that the real capture is slow."}, "known_error": "A random sample, of 69 levels of 25 defects, was repeated in HSE06 in a cell about twice as large, at one k-point. In gaps over 2 eV the levels moved by 0.3% of the gap on average, the relaxation energies by 1.5% of their mean and the barriers by 5% of theirs. In narrower gaps those were 1.3%, 7% and 27%, the last mostly in a few cases. Cross-sections typically moved under twofold, but at worst by over 10⁵ (in Ge). By the later, fuller set of those repeats, about one in nine distances between the minima, and one in seven Huang–Rhys factors, moved by 10% or more. Searching 26 crossings in all coordinates changed their barriers by about 20% of their mean, and lowered 5 by over 0.1 eV. In a small cell, VASP's HSE06 repeated 172 sums of the two relaxation energies to 0.3% of their mean in the wider gaps, and to 0.5% in the narrower. In one more it ended in another electronic state, and was 55% higher. A barrier that rests on an extended curve is rough. Searching 61 defects again, with three times the random moves, found a lower state at 7 of their 183 stable charges (4%).", "definitions": "Q is the mass-weighted distance along the straight line from the higher charge's minimum (x = 0) to the lower's (x = 1). A charge's relaxation energy is its energy at the other's structure above its own minimum. Its phonon energy is from the cell's curvature along Q about that minimum, and its Huang–Rhys factor counts the phonons in its relaxation. A barrier on the curves is the least classical energy at which the two states meet, with the carrier at its band's edge. Tunnelling or a crossing off the line can make a real activation energy far lower, and a repulsive centre's field adds to it. Marcus's is (released − λ)²/4λ, for the mean relaxation energy λ, where the two are within twofold. A capture is inverted if it releases more than the final charge's relaxation energy. Light's energies are vertical ones, between the level and that band's edge. They're given where they lie in the gap and both charges keep the carrier on the defect, and don't show that it glows. A width is at half height, for a Gaussian. It takes one vibration along the line for all those in the cell, and so is narrower than they would give wherever soft and stiff ones both take part. A cross-section is for direct capture by many phonons alone, into one final structure, and is the coefficient over √(3kT/m), with the density-of-states mass. It leaves out capture through excited or hydrogen-like states, other vibrations, Auger capture and light, so a real one can be far larger. The carrier is taken to be in its band, though many oxides trap holes by themselves. A host's atom between the sites, with an empty site beside it, has sometimes just swung aside by about 1 Å, with its bonds whole. A small v is a vacancy.", "notes_with_values_in_HSE06_unless_they_name_another_method": ["Some of these results are doubtful; see the notes after them."], "band_gap_eV": {"HSE06": 6.09, "DD-r²SCAN": 6.88, "HISS": 6.97, "r²SCAN": 4.94}, "level_above_valence_band_eV": {"HSE06": 0.79, "DD-r²SCAN": 1.14, "HISS": 1.23, "r²SCAN": 0.15}, "distance_between_the_minima_u½Å": {"HSE06": 3.14, "DD-r²SCAN": 3.16, "HISS": 3.2, "r²SCAN": 2.8}, "longest_move_of_an_atom_Å": {"HSE06": 0.22, "DD-r²SCAN": 0.22, "HISS": 0.2, "r²SCAN": 0.25}, "part_of_each_relaxation_energy_from_ions_beyond_the_cell_eV": 0.29, "states": [{"charge": 1, "net_spin_μB": 1, "structure_in_HSE06": "One O lies 0.74 Å from a 3-fold site of O, with 1 O at 1.30 Å and 2 Hf at 2.14 to 2.19 Å. Of the host's other atoms, these have drawn together: Hf–O from 3.42 to 2.86 Å. Of the host's other atoms, these have drawn apart: Hf–O from 2.14 to 3.02 Å.", "relaxation_is_a_rough_one_from_an_extended_curve_in": "r²SCAN", "relaxation_energy_eV": {"HSE06": 1.06, "DD-r²SCAN": 1.14, "HISS": 1.37, "r²SCAN": 0.76}, "phonon_energy_meV": {"HSE06": 28, "DD-r²SCAN": 29, "HISS": 31, "r²SCAN": 24}, "Huang_Rhys_factor": {"HSE06": 31.0, "DD-r²SCAN": 33.0, "HISS": 39.0, "r²SCAN": 23.0}}, {"charge": 0, "net_spin_μB": 0, "structure_in_HSE06": "One O lies 0.76 Å from a 3-fold site of O, with 1 O at 1.42 Å and 4 Hf at 2.08 to 2.84 Å. Of the host's other atoms, these have drawn together: Hf–O from 3.42 to 2.76 Å. Of the host's other atoms, these have drawn apart: Hf–O from 2.14 to 2.98 Å.", "relaxation_energy_eV": {"HSE06": 1.35, "DD-r²SCAN": 1.41, "HISS": 1.51, "r²SCAN": 1.06}, "phonon_energy_meV": {"HSE06": 30, "DD-r²SCAN": 31, "HISS": 32, "r²SCAN": 29}, "Huang_Rhys_factor": {"HSE06": 39.0, "DD-r²SCAN": 40.0, "HISS": 42.0, "r²SCAN": 30.0}}], "electron_capture": {"reaction": "O_i(+1) + e⁻ → O_i(0)", "centre": "attractive", "energy_released_eV": {"HSE06": 5.3, "DD-r²SCAN": 5.74, "HISS": 5.74, "r²SCAN": 4.79}, "barrier_rests_on_an_extended_curve_in": "r²SCAN", "barrier_on_the_curves_eV": {"HSE06": "over 2.5", "DD-r²SCAN": "over 2.5", "HISS": "over 2.5", "r²SCAN": "over 2.5"}, "Marcus's_barrier_eV": {"HSE06": "over 2.5", "DD-r²SCAN": "over 2.5", "HISS": "over 2.5", "r²SCAN": "over 2.5"}, "emitted_light_eV": {"HSE06": 3.95, "DD-r²SCAN": 4.33, "HISS": 4.23, "r²SCAN": 3.73}, "its_width_at_0_K_eV": {"HSE06": 0.56, "DD-r²SCAN": 0.57, "HISS": 0.58, "r²SCAN": 0.52}, "absorbed_light_that_frees_the_carrier_eV": {"DD-r²SCAN": 6.87}, "doubts_on_the_cross_section": "In HSE06 the capture releases over three times its relaxation energy, where one vibration gives far too little, and other routes usually take over. An attractive centre often captures much faster through its hydrogen-like states.", "direct_multiphonon_cross_section_at_300_K_cm²": {"HSE06": "under 1e-24", "DD-r²SCAN": "under 1e-24", "HISS": "under 1e-24", "r²SCAN": "under 1e-24"}, "in_HSE06": {"coupling_eV_per_u½Å": 0.013, "coupling_taken_at": "O_i(+1)", "Sommerfeld_factor_at_300_K": 10.0}}, "hole_capture": {"reaction": "O_i(0) + h⁺ → O_i(+1)", "centre": "neutral", "energy_released_eV": {"HSE06": 0.79, "DD-r²SCAN": 1.14, "HISS": 1.23, "r²SCAN": 0.15}, "barrier_rests_on_an_extended_curve_in": "HSE06, DD-r²SCAN and r²SCAN", "barrier_on_the_curves_eV": {"HSE06": 0.03, "DD-r²SCAN": 0.0, "HISS": 0.0}, "Marcus's_barrier_eV": {"HSE06": 0.04, "DD-r²SCAN": 0.0, "HISS": 0.01, "r²SCAN": 0.16}, "absorbed_light_that_frees_the_carrier_eV": {"HSE06": 2.14, "DD-r²SCAN": 2.55, "HISS": 2.74, "r²SCAN": 1.21}, "direct_multiphonon_cross_section_at_300_K_cm²": {"HSE06": 3.4e-16, "DD-r²SCAN": 9.5e-16, "HISS": 8.5e-16, "r²SCAN": 4.9e-18}, "its_range_among_the_hybrids_in_decades": 0.4, "in_HSE06": {"coupling_eV_per_u½Å": 0.0052, "coupling_taken_at": "O_i(+1)", "Sommerfeld_factor_at_300_K": 1.0, "coefficient_at_300_K_cm³_per_s": 2.1e-09, "cross_section_cm²": {"150 K": 4.2e-16, "450 K": 2.9e-16}, "its_activation_energy_near_300_K_eV": -0.01}}, "agreement_between_methods": {"the_level_lies": {"in the gap's lower half": "HSE06, DD-r²SCAN, HISS and r²SCAN"}, "the_lower_barrier_on_the_curves_is": {"the hole's": "HSE06, DD-r²SCAN, HISS and r²SCAN"}, "the_electron's_capture_is": {"inverted": "HSE06, DD-r²SCAN, HISS and r²SCAN"}, "the_hole's_capture_is": {"not inverted": "HSE06, HISS and r²SCAN", "inverted": "DD-r²SCAN"}, "range_of_λ_among_the_hybrids_as_percent_of_its_mean": 18}, "atoms_in_HSE06": {"orbital_that_takes_the_carrier": "By Löwdin's projections at x = 0.5 and one k-point, which can make like atoms differ, it has 41% on O1 (mostly p) and 30% on O2 (mostly p), and 2% on the half of the atoms that is furthest from the defect.", "bonds_and_near_distances_that_change_most_Å_from_+1_to_0": ["O1–Hf4 3.002 → 2.725", "O1–Hf3 2.994 → 2.845", "O1–O2 1.299 → 1.420", "Hf5–O2 2.858 → 2.758", "Hf3–O2 2.201 → 2.111", "O9–Hf2 2.046 → 2.121"], "columns": "atom | place at x = 0, in Å from the defect's middle | move to x = 1, in Å | moments at x = 0 and 1, in μB | Bader charges likewise", "nearest_atoms": ["O1 | 0.00 0.00 0.00 | -0.20 0.04 -0.07 | 0.46 0.00 | -0.39 -0.72", "O2 | -0.36 -0.32 1.21 | 0.03 -0.09 0.07 | 0.35 0.00 | -0.47 -0.74", "Hf1 | 0.27 -1.50 -1.50 | -0.01 0.05 0.05 | 0.01 0.00 | 2.75 2.76", "Hf2 | 0.67 1.55 1.39 | -0.05 -0.13 -0.03 | 0.00 0.00 | 2.75 2.77", "O3 | 1.17 0.24 -2.09 | 0.00 0.01 -0.03 | 0.00 0.00 | -1.36 -1.37", "O4 | 2.33 0.39 0.62 | 0.00 -0.02 -0.01 | 0.04 0.00 | -1.36 -1.38", "O5 | -1.00 2.33 0.04 | -0.04 0.08 -0.01 | 0.01 0.00 | -1.39 -1.38", "O6 | -1.49 -0.38 -2.03 | -0.02 0.00 -0.09 | 0.03 0.00 | -1.36 -1.37", "O7 | -1.03 -2.55 -0.04 | 0.00 -0.03 0.01 | 0.00 0.00 | -1.40 -1.40", "Hf3 | -2.23 -1.47 1.35 | 0.05 0.04 0.00 | 0.01 0.00 | 2.76 2.77", "Hf4 | -2.38 1.31 -1.27 | 0.05 -0.04 0.04 | 0.00 0.00 | 2.79 2.79", "O8 | -1.61 -0.44 3.20 | -0.02 -0.03 0.08 | 0.01 0.00 | -1.36 -1.36", "Hf5 | 0.20 -1.35 3.81 | 0.00 -0.01 0.00 | 0.00 0.00 | 2.79 2.79", "O9 | 1.84 2.76 2.57 | -0.03 -0.04 -0.02 | 0.00 0.00 | -1.39 -1.40"]}, "curves_in_HSE06": {"columns": "x | Q in u½Å | the cell's energy in eV above its own minimum, of O_i(+1) | of O_i(0). Brackets mark a point that the curve leaves out, as one charge's electrons are changing their state there or before it, and a dash one that wasn't obtained.", "points": ["-1.70 | -5.34 | 2.601 | 6.665", "-1.23 | -3.88 | 1.392 | 4.779", "-0.80 | -2.51 | 0.594 | 3.234", "-0.39 | -1.23 | 0.144 | 1.998", "0.00 | 0.00 | 0.000 | 1.059", "0.25 | 0.79 | 0.058 | 0.603", "0.50 | 1.57 | 0.224 | 0.270", "0.75 | 2.36 | 0.479 | 0.068", "1.00 | 3.14 | (0.764) | 0.000", "1.36 | 4.27 | (1.027) | 0.140", "1.74 | 5.48 | – | 0.596", "2.15 | 6.74 | – | 1.388", "2.59 | 8.12 | – | 2.570"]}, "host_crystal": {"primitive_cell_Å": ["0.0000 5.0301 0.0000", "0.0000 0.0000 5.0588", "5.2461 0.0000 0.0000"], "supercell_matrix": [[-2, 1, -1], [1, -2, -1], [-1, -2, 1]], "nearest_image_Å": 12.4, "means_over_directions_in_r²SCAN": {"optical_permittivity": 4.71, "static_permittivity": 21.6, "mean_longitudinal_optical_phonon_meV": 81}, "masses_of_one_band_and_valley_in_HSE06": {"electron": {"density_of_states": 1.9, "harmonic_mean": 1.8}, "hole": {"density_of_states": 3.5, "harmonic_mean": 1.9}}}, "notes_on_the_results": {"notes_with_values_in_HSE06_unless_they_name_another_method": ["O_i(+1) is never the lowest charge (a negative U), by at least 0.14 eV: +2 and 0 are equal at 0.93 eV from the valence band's edge.", "In HSE06 and DD-r²SCAN the carrier changes its orbital on the defect between the minima. The curves keep to one orbital, so barriers beyond that change are less sure."]}, "run_times": ["HSE06 relaxation and search for lower electronic states in our DFT code, 3 runs (145 atoms): 28 to 33 s each on one H100.", "HSE06 in our DFT code: both charges' relaxations, the points of both curves, and the searches for lower electronic states (145 atoms): 210 s on one H100.", "HSE06 relaxation of the perfect supercell, and band edges in the primitive cell, in our DFT code (144 atoms): 20 s on one H200.", "HSE06 electron–phonon couplings with the band edges in our DFT code (145 atoms): 186 s on one H100.", "DD-r²SCAN in our DFT code: both charges' relaxations, the points of both curves, and the searches for lower electronic states (145 atoms): 266 s on one H100.", "DD-r²SCAN relaxation of the perfect supercell, and band edges in the primitive cell, in our DFT code (144 atoms): 23 s on one H200.", "HISS in our DFT code: both charges' relaxations, the points of both curves, and the searches for lower electronic states (145 atoms): 262 s on one H100.", "HISS relaxation of the perfect supercell, and band edges in the primitive cell, in our DFT code (144 atoms): 46 s on one H200.", "r²SCAN in our DFT code: both charges' relaxations, the points of both curves, and the searches for lower electronic states (145 atoms): 1,157 s on 32 vCPUs (AMD EPYC 9755).", "r²SCAN relaxation of the perfect supercell, and band edges in the primitive cell, in our DFT code (144 atoms): 34 s on 32 vCPUs (AMD EPYC)."]}